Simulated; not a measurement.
{"material": "ZrO2 with Ge on 6.25% of the cation sites, with the dopants in quasi-random arrangement 3, stress-free", "wanted": "its permittivity, stiffness and piezoelectric constants", "series": ["ZrO2 with 2 Ge on cation sites, in a cell of 32 formula units, stress-free: the dopants' arrangement changes", "ZrO2 with 2 X on cation sites, in a cell of 32 formula units, with the dopants in quasi-random arrangement 3, stress-free: the element X changes", "ZrO2 with n Ge on cation sites, in a cell of 32 formula units, with the dopants in quasi-random arrangement 3, stress-free: the number n changes"], "method": "Plane-wave PAW DFT in our DFT code, at 0 K, in a neutral periodic cell of 32 formula units, Zr30Ge2O64, with a smooth cutoff centred at 570 eV (510 in HSE06). Structures were searched with the learned potential PET-MAD, and relaxed on the forces of r²SCAN+rVV10. The cations are in one fixed quasi-random arrangement. The search for the tetragonal phase leans against forms in which Hf and Zr lose their eighth bond, so such a form can lie lower. The cell's edges are relaxed and its angles held, but for the monoclinic one. Values in r²SCAN, PBEsol, LDA and HSE06 are each relaxed again in that functional, on its own lattice. Gaps are between the last filled and the first empty level on four k-points that include Γ, after a search for lower electronic states. Optical permittivities and Born charges are by perturbation theory, on k-points that our DFT code refines. The ions' harmonic response, the stiffness and the Berry phases are by finite differences on the k-point (¼, ¼, ¼), and in HSE06 on those four points.", "definitions": "Permittivities are relative and at fixed strain, stiffnesses are at fixed field, and piezoelectric constants are the proper ones. All are those of one domain, with no part from moving walls, hopping defects or a change of phase. Axes 1, 2 and 3 are x, y and z, which lie along or near each cell's a, b and c. In the polar phase a is the long axis, and c points along the polarisation as counted from the fluorite structure. The tetragonal phase has a cell like the fluorite's, and its fourfold axis is that of its largest shift, which is usually a. d33f is along c, with the plane across it clamped. A mean is a third of the trace. The effective polar frequency is that at which one vibration with all the Born charges' strength would give the ions' part of the permittivity. The shifts are means along axis 3, for a field or a strain along it, and linearity is tested only there. Coordinations are Hoppe's effective ones.", "known_errors": ["Mean errors of r²SCAN+rVV10 against measurements at room temperature, with marks that were set beforehand: monoclinic and polar fluorites' static permittivity, 17% on 4 values (mark 25%); bulk yttria-stabilised zirconia's static permittivity, 21% on 4 values (mark 20%) and 44% on 1 change with doping, which misses; doped tetragonal and cubic films' static permittivity, 41% on 6 values (mark 25%), which misses; yttria-stabilised zirconia's optical permittivity, 9% on 1 value (mark 10%).", "For HfO2 and its alloys alone, the sizes were off by these amounts: static permittivity −31 to +145% (8 values).", "For ZrO2 and its alloys alone, the sizes were off by these amounts: static permittivity −11 to +27% (6 values); optical permittivity +9% (1 value).", "Laboratories differ by up to about half on these permittivities. Stiffnesses, piezoelectric constants, strained films and uncompensated vacancies weren't checked against measurements.", "Against denser k-meshes, in one or two doped cells, the semilocal permittivities, stiffnesses and e33 moved by 0.2% at most, and the shears' e by under 2%, but the one k-point splits tetragonal HfO2's two equal principal values by up to 6%.", "In 16 polar cells VASP, along our DFT code's patterns of shifts, differed on average by 2.9% in the ions' part of ε33, 3.7% in e33 and 0.6% in C33.", "In 3 doped hafnias, the standard deviation between two or three quasi-random arrangements was 0 to 2% in the monoclinic phase's mean static permittivity, 1 to 5% in the polar one's, 18 to 39% in the tetragonal one's and 7 to 43% in e33.", "In 5 doped zirconias, the standard deviation between two or three quasi-random arrangements was 0 to 1% in the monoclinic phase's mean static permittivity, 1 to 10% in the polar one's, 2 to 7% in the tetragonal one's and 3 to 32% in e33."], "phases": {"polar orthorhombic (Pca2₁)": {"mean_static_permittivity": {"r²SCAN+rVV10": 26.5, "r²SCAN": 27.8, "PBEsol": 27.4, "LDA": 25.5, "HSE06": 26.9}, "static_permittivity_11_22_33": {"r²SCAN+rVV10": [20.5, 28.1, 30.8], "r²SCAN": [20.9, 30.0, 32.4], "PBEsol": [21.7, 29.6, 30.9], "LDA": [20.6, 27.2, 28.7], "HSE06": [20.4, 29.1, 31.1]}, "mean_optical_permittivity": {"r²SCAN+rVV10": 5.0, "r²SCAN": 4.98, "PBEsol": 5.47, "LDA": 5.45, "HSE06": 4.63}, "e33_C_per_m2": {"r²SCAN+rVV10": -2.0, "r²SCAN": -1.88, "PBEsol": -1.83, "LDA": -2.02, "HSE06": -1.83}, "e31_C_per_m2": {"r²SCAN+rVV10": -2.3, "r²SCAN": -2.58, "PBEsol": -2.1, "LDA": -1.63, "HSE06": -2.69}, "e32_C_per_m2": {"r²SCAN+rVV10": -2.3, "r²SCAN": -2.26, "PBEsol": -2.12, "LDA": -2.07, "HSE06": -2.11}, "e15_C_per_m2": {"r²SCAN+rVV10": -0.33, "r²SCAN": -0.41, "PBEsol": -0.32, "LDA": -0.2, "HSE06": -0.47}, "e24_C_per_m2": {"r²SCAN+rVV10": 0.88, "r²SCAN": 0.96, "PBEsol": 0.89, "LDA": 0.89, "HSE06": 0.86}, "d33_pm_per_V": {"r²SCAN+rVV10": -2.8, "r²SCAN": -2.4, "PBEsol": -2.6, "LDA": -3.5, "HSE06": -2.5}, "d31_pm_per_V": {"r²SCAN+rVV10": -5.2, "r²SCAN": -7.3, "PBEsol": -4.6, "LDA": -2.1, "HSE06": -8.6}, "d32_pm_per_V": {"r²SCAN+rVV10": -3.6, "r²SCAN": -3.2, "PBEsol": -3.4, "LDA": -3.5, "HSE06": -2.4}, "d15_pm_per_V": {"r²SCAN+rVV10": -4.9, "r²SCAN": -7.3, "PBEsol": -4.8, "LDA": -2.7, "HSE06": -9.3}, "d24_pm_per_V": {"r²SCAN+rVV10": 11.4, "r²SCAN": 13.3, "PBEsol": 12.1, "LDA": 11.2, "HSE06": 11.8}, "d33f_pm_per_V": {"r²SCAN+rVV10": -5.32, "r²SCAN": -5.07, "PBEsol": -5.03, "LDA": -5.33, "HSE06": -4.89}, "C11_C22_C33_GPa": {"r²SCAN+rVV10": [313, 370, 379], "r²SCAN": [283, 368, 379], "PBEsol": [310, 360, 366], "LDA": [355, 379, 379], "HSE06": [270, 381, 389]}, "C23_C13_C12_GPa": {"r²SCAN+rVV10": [127, 93, 118], "r²SCAN": [127, 82, 107], "PBEsol": [126, 96, 120], "LDA": [133, 115, 142], "HSE06": [130, 74, 104]}, "C44_C55_C66_GPa": {"r²SCAN+rVV10": [78, 68, 105], "r²SCAN": [74, 57, 96], "PBEsol": [74, 66, 102], "LDA": [80, 77, 114], "HSE06": [76, 52, 94]}, "Hill_bulk_and_shear_moduli_GPa": {"r²SCAN+rVV10": [192, 96], "r²SCAN": [182, 89], "PBEsol": [190, 92], "LDA": [210, 100], "HSE06": [180, 88]}, "gap_eV": {"r²SCAN+rVV10": 4.28, "r²SCAN": 4.32, "PBEsol": 3.65, "LDA": 3.66, "HSE06": 5.52}, "lattice_constants_A": {"r²SCAN+rVV10": [5.29, 5.039, 5.073], "r²SCAN": [5.312, 5.05, 5.087], "PBEsol": [5.273, 5.03, 5.062], "LDA": [5.223, 4.996, 5.023], "HSE06": [5.299, 5.034, 5.073]}, "what_explains_them_in_r²SCAN+rVV10": {"volume_per_cation_site_A3": 33.8, "density_g_per_cm3": 5.996, "by_element": {"Ge": {"coordination": 5.6, "bond_A": 1.929, "bader_charge_e": 2.51, "mean_born_charge_e": 4.47, "shift_against_O_pm_per_MV_per_cm": 0.38, "shift_against_O_pm_per_percent_of_strain": -0.29}, "Zr": {"coordination": 6.5, "bond_A": 2.136, "bader_charge_e": 2.69, "mean_born_charge_e": 5.36, "shift_against_O_pm_per_MV_per_cm": 1.14, "shift_against_O_pm_per_percent_of_strain": -1.44}, "O": {"coordination": 3.2, "bond_A": 2.117, "bader_charge_e": -1.34, "mean_born_charge_e": -2.65}}, "largest_shear_stress_that_the_held_shape_leaves_GPa": 1.3, "anions'_mean_polar_shift_A": 0.238, "effective_polar_frequency_per_cm": 294, "ions'_part_of_the_permittivity_33": {"linear": 25.8, "between fields of ±1 MV/cm": 25.9}, "with_the_ions_clamped": {"e33_C_per_m2": 0.6, "C33_GPa": 434}, "ions'_part_of_e33_C_per_m2": {"linear": -2.59, "between strains of ±0.5%": -2.59}}}, "tetragonal (P4₂/nmc)": {"mean_static_permittivity": {"r²SCAN+rVV10": 39.3, "r²SCAN": 44.5, "PBEsol": 41.3, "LDA": 33.5, "HSE06": 43.3}, "static_permittivity's_principal_values": {"r²SCAN+rVV10": [19.4, 48.2, 50.4], "r²SCAN": [19.0, 55.1, 59.3], "PBEsol": [21.1, 50.2, 52.7], "LDA": [23.4, 35.5, 41.7], "HSE06": [19.2, 51.4, 59.3]}, "mean_optical_permittivity": {"r²SCAN+rVV10": 5.04, "r²SCAN": 5.01, "PBEsol": 5.52, "LDA": 5.52, "HSE06": 4.67}, "Hill_bulk_and_shear_moduli_GPa": {"r²SCAN+rVV10": [188, 59]}, "gap_eV": {"r²SCAN+rVV10": 4.63, "r²SCAN": 4.64, "PBEsol": 4.06, "LDA": 4.06, "HSE06": 5.82}, "lattice_constants_A": {"r²SCAN+rVV10": [5.201, 5.076, 5.069], "r²SCAN": [5.231, 5.083, 5.08], "PBEsol": [5.177, 5.067, 5.057], "LDA": [5.093, 5.041, 5.019], "HSE06": [5.211, 5.066, 5.065]}, "share_of_Hf_and_Zr_with_eight_bonds_of_those_that_vacancies_allow": {"r²SCAN+rVV10": 1.0, "r²SCAN": 1.0, "PBEsol": 1.0, "LDA": 1.0, "HSE06": 0.93}, "what_explains_them_in_r²SCAN+rVV10": {"volume_per_cation_site_A3": 33.45, "density_g_per_cm3": 6.059, "by_element": {"Ge": {"coordination": 4.0, "bond_A": 1.799, "bader_charge_e": 2.48, "mean_born_charge_e": 3.9, "shift_against_O_pm_per_MV_per_cm": 0.82}, "Zr": {"coordination": 6.6, "bond_A": 2.146, "bader_charge_e": 2.7, "mean_born_charge_e": 5.43, "shift_against_O_pm_per_MV_per_cm": 1.86}, "O": {"coordination": 3.0, "bond_A": 2.104, "bader_charge_e": -1.34, "mean_born_charge_e": -2.67}}, "largest_shear_stress_that_the_held_shape_leaves_GPa": 0.4, "anions'_mean_tetragonal_shift_along_a_b_c_A": [0.28, 0.09, 0.0], "effective_polar_frequency_per_cm": 233, "ions'_part_of_the_permittivity_33": {"linear": 44.9, "between fields of ±1 MV/cm": 44.9}}}, "monoclinic (P2₁/c)": {"mean_static_permittivity": {"r²SCAN+rVV10": 19.9, "r²SCAN": 20.5, "PBEsol": 20.8, "LDA": 19.7, "HSE06": 20.1}, "static_permittivity's_principal_values": {"r²SCAN+rVV10": [16.6, 20.3, 22.8], "r²SCAN": [17.3, 20.6, 23.4], "PBEsol": [17.5, 21.2, 23.7], "LDA": [16.4, 20.2, 22.4], "HSE06": [17.3, 20.0, 23.1]}, "mean_optical_permittivity": {"r²SCAN+rVV10": 4.86, "r²SCAN": 4.83, "PBEsol": 5.3, "LDA": 5.29, "HSE06": 4.5}, "Hill_bulk_and_shear_moduli_GPa": {"r²SCAN+rVV10": [183, 85]}, "gap_eV": {"r²SCAN+rVV10": 3.8, "r²SCAN": 3.86, "PBEsol": 3.22, "LDA": 3.22, "HSE06": 5.08}, "lattice_constants_A": {"r²SCAN+rVV10": [5.321, 5.11, 5.177], "r²SCAN": [5.353, 5.13, 5.174], "PBEsol": [5.31, 5.105, 5.169], "LDA": [5.253, 5.063, 5.141], "HSE06": [5.342, 5.122, 5.153]}, "what_explains_them_in_r²SCAN+rVV10": {"angles_deg": [90.0, 90.0, 98.6], "volume_per_cation_site_A3": 34.8, "density_g_per_cm3": 5.824, "by_element": {"Ge": {"coordination": 5.7, "bond_A": 1.935, "bader_charge_e": 2.51, "mean_born_charge_e": 4.52, "shift_against_O_pm_per_MV_per_cm": 0.71}, "Zr": {"coordination": 6.6, "bond_A": 2.135, "bader_charge_e": 2.68, "mean_born_charge_e": 5.29, "shift_against_O_pm_per_MV_per_cm": 0.57}, "O": {"coordination": 3.3, "bond_A": 2.121, "bader_charge_e": -1.34, "mean_born_charge_e": -2.62}}, "largest_shear_stress_that_the_held_shape_leaves_GPa": 1.6, "effective_polar_frequency_per_cm": 346, "ions'_part_of_the_permittivity_33": {"linear": 15.7, "between fields of ±1 MV/cm": 15.7}}}}, "changes": {"from": "ZrO2 with Ge on 6.25% of the cation sites, stress-free", "the polar phase's mean static permittivity": {"r²SCAN+rVV10": -0.5, "r²SCAN": -0.3, "PBEsol": -0.6, "LDA": -0.4, "HSE06": -0.2, "methods_agree_on_the_sign": "too close to tell"}, "the polar phase's e33, in C/m²": {"r²SCAN+rVV10": -0.11, "r²SCAN": -0.13, "PBEsol": -0.07, "LDA": -0.08, "HSE06": -0.11, "methods_agree_on_the_sign": "yes"}, "the polar phase's d33 with its plane clamped, in pm/V": {"r²SCAN+rVV10": -0.36, "r²SCAN": -0.48, "PBEsol": -0.25, "LDA": -0.24, "HSE06": -0.49, "methods_agree_on_the_sign": "yes"}, "the tetragonal phase's mean static permittivity": {"r²SCAN+rVV10": 0.0, "r²SCAN": 0.0, "PBEsol": -0.1, "LDA": 0.0, "HSE06": 0.0, "methods_agree_on_the_sign": "too close to tell"}, "the monoclinic phase's mean static permittivity": {"r²SCAN+rVV10": 0.2, "r²SCAN": 0.2, "PBEsol": 0.3, "LDA": 0.3, "HSE06": 0.9, "methods_agree_on_the_sign": "too close to tell"}}, "r²SCAN+rVV10_structure_of_the_polar_phase": {"cell_A": [[10.579, 0.0, 0.0], [0.0, 10.078, 0.0], [0.0, 0.0, 10.146]], "fractional_positions": {"Ge": "0.9663 0.0039 0.9916; 0.7206 0.7463 0.4859", "Zr": "0.9867 0.9909 0.5083; 0.0161 0.7668 0.7641; 0.0195 0.7579 0.2522; 0.9850 0.4916 0.0014; 0.9896 0.5034 0.4955; 0.0123 0.2627 0.7484; 0.0126 0.2485 0.2498; 0.7648 0.9910 0.7471; 0.7677 0.9863 0.2550; 0.7364 0.7556 0.9988; 0.7656 0.4993 0.7454; 0.7666 0.4892 0.2508; 0.7378 0.2573 0.9966; 0.7369 0.2597 0.4999; 0.4891 0.9916 0.9989; 0.4896 0.9918 0.4965; 0.5170 0.7557 0.7449; 0.5132 0.7543 0.2491; 0.4850 0.4891 0.0025; 0.4839 0.4901 0.4983; 0.5169 0.2611 0.7511; 0.5167 0.2566 0.2488; 0.2692 0.9984 0.7523; 0.2665 0.9908 0.2525; 0.2391 0.7589 0.0048; 0.2355 0.7593 0.5068; 0.2645 0.4946 0.7531; 0.2613 0.4877 0.2500; 0.2341 0.2503 0.9981; 0.2339 0.2588 0.5022", "O": "0.8610 0.8701 0.8876; 0.9037 0.8768 0.6458; 0.8507 0.8465 0.3944; 0.9069 0.8736 0.1285; 0.9278 0.6006 0.8299; 0.8138 0.6149 0.5663; 0.9330 0.5882 0.3185; 0.8204 0.5960 0.0783; 0.8621 0.3628 0.8702; 0.8884 0.3738 0.6209; 0.8640 0.3530 0.3716; 0.8868 0.3545 0.1220; 0.9312 0.1002 0.8374; 0.8244 0.1041 0.5830; 0.9297 0.0850 0.3298; 0.8207 0.0900 0.0713; 0.6110 0.8952 0.8655; 0.6580 0.8757 0.6120; 0.6124 0.8869 0.3714; 0.6441 0.8897 0.1216; 0.6821 0.6608 0.8238; 0.5705 0.6597 0.5627; 0.6833 0.6558 0.3292; 0.5705 0.6544 0.0748; 0.6149 0.3965 0.8732; 0.6368 0.3948 0.6226; 0.6141 0.3908 0.3735; 0.6379 0.3913 0.1235; 0.6822 0.1597 0.8227; 0.5727 0.1527 0.5779; 0.6830 0.1531 0.3257; 0.5715 0.1568 0.0735; 0.3618 0.8600 0.8742; 0.3949 0.8630 0.6250; 0.3629 0.8536 0.3752; 0.3968 0.8579 0.1230; 0.4340 0.5934 0.8246; 0.3238 0.5962 0.5794; 0.4310 0.5877 0.3209; 0.3194 0.5901 0.0765; 0.3625 0.3584 0.8768; 0.3866 0.3577 0.6256; 0.3627 0.3557 0.3752; 0.3864 0.3533 0.1253; 0.4323 0.0980 0.8269; 0.3206 0.0930 0.5723; 0.4351 0.0907 0.3232; 0.3198 0.0890 0.0734; 0.0996 0.9032 0.9030; 0.1446 0.8929 0.6377; 0.1115 0.8897 0.3859; 0.1579 0.8676 0.1474; 0.1829 0.6635 0.8271; 0.0688 0.6614 0.5831; 0.1791 0.6474 0.3386; 0.0730 0.6484 0.0808; 0.1118 0.3953 0.8740; 0.1384 0.3967 0.6242; 0.1109 0.3879 0.3739; 0.1353 0.3780 0.1239; 0.1814 0.1635 0.8188; 0.0691 0.1595 0.5765; 0.1803 0.1550 0.3250; 0.0649 0.1319 0.0733"}}, "run_times": ["one phase's search with PET-MAD, and its r²SCAN+rVV10 relaxations in our DFT code, 3 runs (96 atoms): 205 to 273 s each on 4 vCPUs (AMD EPYC).", "one phase's search with PET-MAD, and its r²SCAN+rVV10 relaxations in our DFT code, 3 runs (96 atoms): 344 to 563 s each on 8 vCPUs (AMD EPYC).", "r²SCAN+rVV10 relaxations and responses to fields and strains, for 3 phases, in our DFT code (96 atoms): 3,354 s on 8 vCPUs (AMD EPYC).", "the phases relaxed again in r²SCAN, in our DFT code, with steps from PET-MAD (96 atoms): 201 s on 4 vCPUs (AMD EPYC).", "r²SCAN relaxations and responses to fields and strains, for 3 phases, in our DFT code (96 atoms): 1,833 s on 8 vCPUs (AMD EPYC).", "the phases relaxed again in PBEsol, in our DFT code, with steps from PET-MAD (96 atoms): 133 s on 4 vCPUs (AMD EPYC).", "PBEsol relaxations and responses to fields and strains, for 3 phases, in our DFT code (96 atoms): 1,305 s on 8 vCPUs (AMD EPYC).", "the phases relaxed again in LDA, in our DFT code, with steps from PET-MAD (96 atoms): 167 s on 4 vCPUs (AMD EPYC).", "LDA relaxations and responses to fields and strains, for 3 phases, in our DFT code (96 atoms): 1,355 s on 8 vCPUs (AMD EPYC).", "HSE06 relaxations and responses to fields and strains, for 3 phases, in our DFT code (96 atoms): 370 s on one H100."]}